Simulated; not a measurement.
{"formula": "CuGaS2", "space_group": "I-42d", "property": "the bulk modulus, at the volume where the RPA's energy is least", "method": {"name": "the RPA on the bulk modulus, starting from the crystal as relaxed in r²SCAN", "program": "VASP 6.6.1; our DFT code", "by_quantity": ["bulk modulus: RPA"], "in_general": "Exact exchange plus correlation in the random-phase approximation (RPA), on r²SCAN's orbitals, at five volumes, without vibrations. The ground state's own method gives the curve's shape. Against measurements listed by Goldzak et al. (2022) and Levämäki et al. (2014), it missed on average by 2% for seven simple insulators, 4% for ten nonmagnetic transition metals and 7% for five soft metals. r²SCAN missed by 3, 8 and 6%. VASP gives the exchange and correlation energies, or our DFT code for a soft metal, and in a check the other repeats them. Our own scripts choose the cells, combine and extrapolate the runs, and fit the curve.", "caveats": ["The error is judged from the energies' scatter and their changes with the settings, and from the error of the volume, on which a modulus depends steeply. It leaves out the RPA's own error."]}, "notes": ["VASP calculated the energy by the RPA, with exact exchange, on r²SCAN's orbitals, at 15.22, 16.82, 18.59, 20.54 and 22.70 Å³ per atom. The cell's shape changes as it does under a slight pressure in r²SCAN. At each volume, r²SCAN relaxed the atoms.", "The error is judged from the energies' scatter and their changes with the settings, and from the error of the volume, on which a modulus depends steeply. It leaves out the RPA's own error. The calculations went as far as 27 k-points."], "values": {"bulk_modulus_by_the_RPA_in_GPa": 81}, "structure": {"cell": {"a": 5.319, "c": 10.513}, "sites": [["Cu", "4a", 0, 0, 0], ["Ga", "4b", 0, 0, 0.5], ["S", "8d", 0.2501, 0.25, 0.125]], "relaxed_in": "r²SCAN", "starting_structure": "a measured one from the Crystallography Open Database"}, "notes_on_the_results": {"notes": ["Bulk modulus by the RPA: 81 ± 6 GPa, at zero pressure and without vibrations. That is at 18.70 Å³ per atom, where its energy is least.", "From the same cells r²SCAN gives 86 GPa, at its own 18.59 Å³ per atom. The two methods' own moduli differ by no more than the error, so this doesn't settle which is the larger.", "At those volumes the RPA's energy lies 243, 55, 0, 37 and 146 meV per atom above the lowest of them, and r²SCAN's figures are 239, 55, 0, 45 and 165.", "r²SCAN's curve is scaled and tilted to fit the RPA's energies, which scatter about it by 2.0 meV per atom. The symmetry is kept, so nothing here tests whether the crystal is stable."], "on_the_method": {"uncertainty_of_the_calculation": {"bulk modulus": "5.1 GPa"}}}, "run_times": {"this_calculation": ["Our DFT code, r²SCAN relaxation in a fixed cell, 7 runs (8 atoms, 245 k-points): from 17 s (2 steps) to 96 s (3 steps) on 4 vCPUs, summing to 5.2 min."]}}